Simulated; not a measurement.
{"material": "amorphous Si₅₉N₃₆H₅ at 2.569 g/cm³", "nominal_atomic_percent": {"H": 5.0, "N": 36.0, "Si": 59.0}, "how_its_cells_were_made": "Learned potentials (NEPs) cooled 6 melts of about 103 atoms (starting temperature 3300 to 3900 K) at 7.7 to 34 K/ps, at the stated density. Of several coolings of each, the amorphous one of lowest energy was annealed by the learned potential PET-MAD. The amorphous ones were 6 from NEP89. VASP, in r²SCAN+rVV10 without spin, then relaxed each glass's atoms at 0 K. Springs hindered gas molecules from forming while it was hot. The density is an input. So fast a quench leaves far more dangling bonds than a real film has, and the composition may really crystallise or unmix.", "cell": "Number 4 of 6. One cell's values scatter about the glass's.", "atoms_in_the_cell": {"H": 5, "N": 37, "Si": 61}, "structure": {"method": "A learned potential's quench, last relaxed in r²SCAN+rVV10 by our DFT code.", "cubic_cell_side_angstrom": 11.307, "positions_angstrom": {"H": [[1.68, 6.48, 11.01], [0.97, 3.38, 9.02], [1.1, 6.28, 7.65], [11.12, 7.68, 10.35], [10.53, 6.13, 8.48]], "N": [[0.58, 10.31, 10.32], [5.03, 5.15, 5.53], [3.26, 9.52, 0.15], [3.94, 10.34, 8.98], [10.04, 0.23, 8.48], [10.36, 1.2, 11.1], [3.09, 3.97, 7.23], [10.02, 6.94, 5.95], [6.25, 6.25, 3.26], [1.07, 8.71, 1.08], [4.42, 7.51, 9.86], [3.03, 1.79, 8.82], [1.14, 1.88, 6.86], [2.14, 10.67, 4.71], [8.25, 7.22, 8.04], [7.93, 4.72, 5.83], [11.08, 6.42, 1.46], [1.85, 3.64, 4.77], [0.44, 1.33, 4.28], [7.34, 7.51, 5.43], [11.01, 10.74, 6.14], [0.58, 6.04, 4.09], [2.43, 1.93, 2.6], [9.0, 6.08, 3.45], [5.32, 3.61, 2.97], [2.49, 0.63, 11.25], [10.58, 8.76, 8.17], [1.25, 8.22, 6.09], [1.96, 8.39, 8.97], [8.23, 9.85, 7.04], [3.53, 6.86, 7.28], [9.66, 2.04, 6.37], [1.01, 10.87, 2.07], [5.75, 8.58, 7.58], [6.02, 5.9, 8.05], [3.4, 5.55, 3.31], [0.07, 8.85, 4.0]], "Si": [[6.52, 1.6, 6.19], [4.6, 9.75, 1.27], [3.49, 5.43, 6.34], [8.98, 1.53, 7.94], [5.7, 1.15, 10.73], [3.64, 0.56, 9.88], [1.95, 7.48, 7.5], [3.4, 8.92, 9.85], [7.37, 8.32, 7.0], [4.35, 2.13, 3.06], [10.62, 5.62, 2.9], [6.33, 4.82, 6.65], [9.51, 9.19, 1.13], [7.44, 6.04, 9.07], [7.16, 11.15, 7.65], [6.09, 2.97, 7.98], [9.92, 7.21, 7.69], [7.62, 5.75, 2.3], [7.01, 6.81, 0.08], [9.58, 4.43, 11.07], [0.11, 7.42, 5.01], [6.87, 3.57, 2.05], [3.88, 3.3, 8.65], [0.39, 8.84, 9.49], [1.31, 1.99, 8.6], [3.37, 6.92, 2.22], [5.03, 5.12, 3.79], [6.61, 9.11, 0.34], [8.35, 2.96, 5.49], [2.26, 2.19, 0.69], [10.47, 3.38, 2.4], [4.37, 8.81, 3.46], [11.14, 2.7, 0.3], [1.36, 7.05, 1.06], [5.42, 0.63, 1.65], [0.11, 9.35, 2.34], [6.46, 7.85, 3.94], [9.89, 6.84, 0.21], [11.21, 0.48, 9.74], [4.0, 4.09, 10.91], [0.84, 9.73, 5.31], [2.47, 2.74, 6.14], [7.7, 0.34, 2.32], [4.92, 10.14, 7.51], [7.28, 10.91, 10.14], [2.12, 5.32, 4.49], [7.93, 3.7, 9.4], [7.68, 9.28, 2.47], [8.52, 2.37, 3.22], [6.28, 3.34, 11.09], [9.93, 10.17, 7.4], [8.58, 6.26, 5.16], [4.34, 1.42, 5.27], [4.93, 7.19, 8.21], [11.17, 1.18, 5.91], [1.06, 2.77, 3.55], [4.62, 6.46, 0.02], [3.82, 10.41, 5.21], [1.69, 10.32, 0.48], [9.05, 0.1, 0.31], [1.59, 0.38, 3.4]]}}, "density": {"method": "It's an input.", "g_per_cm3": 2.57}, "pressure": {"method": "The static pressure at that density, in r²SCAN+rVV10 by our DFT code.", "known_error": "It was within 1.5 GPa of VASP's in 19 films. It depends on the quench, and isn't a prediction of a deposited film's stress.", "gpa": -2.2}, "thermal_conductivity": {"method": "Calculated by the harmonic theory of Allen and Feldman, in r²SCAN+rVV10 without spin, by our plane-wave PAW DFT code. That relaxed the cell's atoms again at its volume, to 0.003 eV/Å, and found its force constants by perturbation theory, at 500 eV and the k-point (¼, ¼, ¼). They were interpolated to 4×4×4 wavevectors. The long-ranged forces of the Born charges are left out in this cell, where the filled and empty levels at that k-point, which may be a defect's, lie within 0.5 eV, and the levels there are smeared by 0.05 eV. A mode's diffusivity sums its couplings to the others by the heat flux, and we gave that sum's delta function a Gaussian's standard deviation of 1.4 meV, which is four spacings of the lower half of the modes. The modes have Bose–Einstein statistics, and the structure is frozen at every temperature. Anharmonicity, the long free paths of sound waves, any electrons' heat and a film's interfaces are left out.", "known_error": "It failed its check, and can read far too low. For 17 films of silicon nitride, silicon and carbon at room temperature, it gave a median 0.7 of the measured value, and 0.4 to 1.0 for eight in ten. It told them apart no better than one constant does. Hydrogenated silicon came out at a third of the measured value, and a bulk diamond-like carbon at under a tenth. Three carbon films read 0.8 to 1.5 at room temperature, and 0.4 to 0.9 at 100 K.", "cautions": ["Some of these results are doubtful; see the notes after them."], "at_300_k_w_per_m_k": 0.932, "along_x_y_and_z_at_300_k_w_per_m_k": [0.992, 0.913, 0.892], "by_temperature_w_per_m_k": {"100 K": 0.447, "150 K": 0.651, "200 K": 0.785, "250 K": 0.873, "300 K": 0.932, "400 K": 1.01, "500 K": 1.05, "600 K": 1.07}, "notes_on_the_results": {"cautions": ["In this cell, halving or doubling the Gaussian changes the value at 100 K by 17%."]}}, "run_times": ["r²SCAN+rVV10 relaxation, perturbation theory and Allen–Feldman sums in our DFT code (103 atoms): 549 s on 16 vCPUs (AMD EPYC)."]}